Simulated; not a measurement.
{"formula": "Sc(HCO2)3", "space_group": "R-3c", "property": "effective masses", "method": {"name": "r²SCAN+rVV10 without spin–orbit coupling or phonons, as the bare bands' conductivity masses, averaged over each edge's carriers at 300 K", "program": "The DFT code and BoltzTraP2 26.3.1", "known_error": "We have no test on bands as narrow as its holes', whose masses depend strongly on the functional, and whose real carriers often hop as small polarons, while in our tests the electrons' masses of 12 semiconductors were 8% off HSE06's."}, "notes": ["A carrier's mass is the harmonic mean over directions.", "The distance to the next band is the least at one k-point, among the states within 0.1 eV of the edge.", "Coordinates of k are in the reciprocal axes of the conventional cell.", "The remaining notes are on the crystal's structure and ground state.", "The gap in r²SCAN+rVV10 is typically 20 to 30% too narrow, by our tests."], "structure": {"cell": {"a": 10.343, "c": 9.05}, "sites": [["Sc", "6b", 0, 0, 0], ["H", "18e", 0.3283, 0, 0.25], ["C", "18e", 0.2223, 0, 0.25], ["O", "36f", 0.0183, 0.1759, 0.372]], "relaxed_in": "r²SCAN+rVV10", "starting_structure": "a measured one from the Crystallography Open Database"}, "values": {"electron_mass_mₑ": 1.6, "electron_masses_by_direction_mₑ": {"in the ab plane": 7.2, "along c": 0.64}, "electron_density_of_states_mass_mₑ": 5.9, "effective_density_of_conduction_states_at_300_K_per_cm3": 3.6e+20, "conduction_bottom_at": "zone-boundary point k = (0.5, 0.5, 0)", "distance_to_the_next_conduction_band_eV": 0.0, "hole_mass_mₑ": 3.0, "hole_masses_by_direction_mₑ": {"in the ab plane": 3.4, "along c": 2.4}, "hole_density_of_states_mass_mₑ": 8.2, "effective_density_of_valence_states_at_300_K_per_cm3": 5.9e+20, "valence_top_at": "near k = (0.49, 0.51, 0.19)", "distance_to_the_next_valence_band_eV": 0.0}, "ground_state": {"method": "r²SCAN+rVV10", "program": "dft", "energy_above_hull_meV_per_atom": 123, "magnetic_order": "none"}, "notes_on_the_results": {"notes": ["The remaining notes are on the crystal's structure and ground state.", "Its volume ends 6% smaller than in the measured structure from which it began. The calculation leaves out thermal and zero-point expansion."]}, "run_times": {"this_property": ["r²SCAN+rVV10 single point with band energies, 6 runs (26 atoms, 54 k-points): from 8 s (bands at 29 k-points) to 20 s (bands at 320 k-points) on 16 vCPUs (AMD EPYC), summing to 84 s.", "r²SCAN+rVV10 single point with band energies (26 atoms, 54 k-points, bands at 1 k-point): 10 s on 4 vCPUs (AMD EPYC).", "BoltzTraP2, band interpolation and Boltzmann transport (26 atoms, 8 bands, 505 irreducible k-points): 17 s on 4 vCPUs (AMD EPYC).", "Together these used 24 vCPU-minutes."]}}